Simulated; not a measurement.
{"fragment": "cyclo[SiSiSi]", "formula": "Si3", "face": "Ru(10-15)", "about": "Part of a survey of atoms and small clusters of C, B, Si and P, some with N or O, which a precursor or co-reactant might leave in the thermal atomic layer deposition of Ru on itself. The slab was cut from the crystal at rev-vdW-DF2's lattice (a = 2.711, c = 4.276 Å), and is 7.2 Å thick, with its lowest 50% of atoms held. It has narrow (0001) terraces, between steps of both close-packed sorts. In rev-vdW-DF2's tests of this slab with Cl, CO and an adatom, a finer k-mesh than the energies' moved an energy of adsorption by up to 0.01 eV (0.6%), a wider cell (where the site was the same) by 0.01 eV (0.6%), and more held layers by 0.13 eV (7.0%), where the percentages are of those energies' mean size.", "method": "Plane-wave PAW DFT. rev-vdW-DF2 made the structures and vibrations, from starts that learned potentials proposed, and r²SCAN+rVV10, optB88-vdW and RPBE are single points on those structures. optB88-vdW is close kin to rev-vdW-DF2, so their agreement shows little, and RPBE has no dispersion, so it binds large fragments too weakly. A star marks what is adsorbed. Each fragment is alone in its cell on a clean face, where a film that grows is crowded and rough. Energies are electronic, with no zero-point energy unless they say so. The slab is Ru80, with its lowest 40 atoms held, in a cell of 1.35 nm² by 22.5 Å, with a dipole correction. Its k-mesh is 2×2 shifted for structures and 3×3 for energies, which are extrapolated from a Gaussian smearing of 0.2 eV. Each energy had a search for lower electronic states. rev-vdW-DF2's also tested for a magnet, and the other methods have spin only where it found one. Free molecules and solids were relaxed in rev-vdW-DF2 too, in cells and meshes of their own, and each method has one cutoff for them and the slab. Atoms count as bonded within 1.22 times the sum of their covalent radii plus 0.1 Å, and hollows of different stacking aren't told apart. Wavenumbers are with the slab held still, so by the reduced mass the stretch of a bond to one of its atoms is too low, by up to about half where that atom is much the lighter.", "search": "The learned potential PET-MAD relaxed 112 starts, which were made by docking it at random sites. It then tried 64 changes to the lowest. Another learned potential relaxed 144 more starts. DFT relaxed 2 of the proposed structures.", "known_errors": ["Against 9 binding energies of H, O and small molecules on Ru, Rh and Ir, derived from measurements, the mean absolute error was 0.33 eV (29% of the mean size) in rev-vdW-DF2, 0.49 (43%) in r²SCAN+rVV10, 0.33 (29%) in optB88-vdW and 0.29 (25%) in RPBE. In rev-vdW-DF2, all of them were too strong. RPBE's error is mostly that of NH₃ and two alkanes, which it binds too weakly or not at all. In rev-vdW-DF2, 7 differences between them of over 0.2 eV (0.61 on average) were 25% off, and 100% had the right sign. So rev-vdW-DF2 missed our pass mark (0.2 eV and 25%, with differences under 50% off and 85% right in sign). Trends between faces are barely tested. No measured case had a halogen, a precursor or a large ligand, or was on Mo or a compound.", "No measured case had B, Si, P, a bare cluster or a C–C scission, and the error in an energy of formation grows with each atom.", "A random 75 early fragments were searched again, about three times as hard and from another seed. In rev-vdW-DF2 that found a state over 0.1 eV lower (3% of a mean formation energy) in 6 of them, by at most 0.8 eV. The larger ones among them had had about 50 to 65 starts on PET-MAD, where later ones have 112."], "first_starts_that_became_something_else_on_PET-MAD": {"SiSiSi*": 47, "Si2* + Si*": 19, "3 Si*": 1}, "formation_energy_eV": {"reaction": "3 SiH4(g) → cyclo[SiSiSi]* + 6 H2(g)", "rev-vdW-DF2": -5.57, "r²SCAN+rVV10": -5.79, "optB88-vdW": -5.01, "RPBE": -4.59, "range": "1.20 eV, 23% of their mean size (0.78 eV without RPBE)", "signs": "agree"}, "formation_energy_per_atom_eV": {"rev-vdW-DF2": -1.86, "r²SCAN+rVV10": -1.93, "optB88-vdW": -1.67, "RPBE": -1.53}, "in_rev-vdW-DF2": {"bonded": "Si to 5 Ru (×2); Si to 3 Ru", "bonds_to_the_slab_Å": {"Si1–Ru(s)": [2.44, 2.51, 2.54, 2.56, 2.58], "Si2–Ru(s)": [2.44, 2.51, 2.54, 2.56, 2.58], "Si3–Ru(s)": [2.43, 2.43, 2.5]}, "own_bonds_Å": {"Si1–Si2": 2.83, "Si1–Si3": 2.81, "Si2–Si3": 2.81}, "bader_charge_e": 0.84, "bader_charges_e": {"Si1": 0.27, "Si2": 0.27, "Si3": 0.3}, "work_function_eV": {"clean": 4.87, "with_it": 4.98}, "d_band_centre_of_the_bonded_atoms_when_clean_eV": -1.44, "largest_move_of_a_slab_atom_Å": 0.13, "wavenumbers_cm-1": "134 174 204 229 231 241 264 270 286", "poses_and_their_eV_above_it_on_the_structures_mesh": [["Si to 5 Ru (×2); Si to 3 Ru", 0.0], ["Si to 3 Ru (×2); Si to 5 Ru", 1.4]], "structure_Å": "Si1 0.00 0.00 0.49; Si2 -0.30 2.81 0.49; Si3 -2.42 1.16 1.32; Ru(s) -0.28 1.39 -1.58; Ru(s) 0.01 -1.36 -1.53; Ru(s) -2.29 -0.24 -0.67; Ru(s) 1.90 1.63 -0.06; Ru(s) 2.23 -1.07 -0.10; Ru(s) -0.58 4.14 -1.53; Ru(s) -2.59 2.56 -0.67; Ru(s) 1.64 4.33 -0.10; Ru(s) -4.58 0.93 0.07"}, "doubts": ["Some of these results are doubtful; see the notes after them."], "notes_on_the_results": {"doubts": ["It has Si and Si 2.83 Å apart, well beyond a single bond, so they're neighbours with at most a weak bond, and parting them may be no more than a hop."]}, "run_times": ["a search for a fragment's poses with the learned potential PET-MAD (83 atoms): 449 s on 16 vCPUs (Intel Xeon).", "relaxations with a learned potential, and not DFT (83 atoms): 15 s on one shared H100.", "rev-vdW-DF2 relaxation of a slab, 3 runs (80 to 83 atoms): 45 to 170 s each on 16 vCPUs (AMD EPYC, Intel Xeon).", "rev-vdW-DF2 single point on a slab, with a search for lower electronic states, 3 runs (80 to 83 atoms): 29 to 437 s each on 16 vCPUs (AMD EPYC).", "r²SCAN+rVV10 single point on a slab, with a search for lower electronic states, 2 runs (80 to 83 atoms): 156 to 164 s each on 16 vCPUs (AMD EPYC).", "optB88-vdW single point on a slab, with a search for lower electronic states, 2 runs (80 to 83 atoms): 54 to 76 s each on 16 vCPUs (AMD EPYC, Intel Xeon).", "RPBE single point on a slab, with a search for lower electronic states, 2 runs (80 to 83 atoms): 37 to 84 s each on 16 vCPUs (AMD EPYC, Intel Xeon).", "rev-vdW-DF2 force constants of an adsorbate by finite differences in the DFT code (83 atoms): 471 s on 16 vCPUs (AMD EPYC)."]}